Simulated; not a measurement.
{"formula": "SrLa2PtO5", "space_group": "P4/mbm", "property": "phonon spectrum", "method": {"name": "harmonic phonons by finite displacements in r²SCAN", "program": "Our DFT code for the forces and phonopy 4.13 for the interpolation, with our own scripts for the force constants and sums", "known_error": "In our tests of r²SCAN, 11 of 136 crystals with a measured structure had an imaginary mode, and in 7 crystals whose lowest mode was at 20i to 73i cm⁻¹, VASP's lay within 9 cm⁻¹ of it."}, "notes": ["The force constants are from frozen waves at 6 distinct wavevectors, on a superlattice that is at least 11 Å across.", "The LO–TO splitting is from Born charges and ε∞ found by perturbation theory in our DFT code with r²SCAN.", "The zone's boundary is listed only where a wave doubles the cell.", "The dispersion's lines are in the reciprocal axes of the conventional cell, and run from Γ up to the wave that doubles the primitive cell. A point with * is interpolated, which is least sure for the lowest branches, and can make a real mode imaginary. At ζ = 0 the longitudinal modes have their shift for that direction.", "A negative frequency is an imaginary one.", "The values leave out spin–orbit coupling.", "The remaining notes are on the crystal's structure and ground state.", "In our tests on compounds of Rh, Ir, Pd, Pt or Au with oxygen or a halogen, the gap in r²SCAN was typically 30 to 50% narrower than HSE06's, which may itself be too wide.", "With spin–orbit coupling a gap in r²SCAN is usually too narrow, so it needn't be nearer the real one than the gap without."], "caution": "Some of these results are doubtful; see the notes after them.", "values": {"has_imaginary_modes": true, "most_imaginary_frequency_cm-1": -113, "most_imaginary_at": "Z", "highest_frequency_cm-1": 716, "optical_frequencies_at_gamma_cm-1": [-58, -39, 43, 43, 62, 62, 65, 74, 97, 97, 106, 113, 113, 129, 129, 133, 154, 157, 159, 159, 166, 176, 179, 179, 194, 194, 205, 205, 232, 237, 237, 262, 295, 310, 311, 311, 325, 334, 336, 336, 341, 400, 400, 573, 579, 638, 638, 656, 656, 703, 714], "frequencies_at_zone_boundary_cm-1": {"Z": [-113, -17, -17, 25, 45, 45, 59, 59, 74, 86, 86, 88, 108, 108, 116, 124, 126, 126, 135, 144, 144, 151, 152, 172, 174, 174, 180, 199, 199, 230, 234, 243, 263, 263, 286, 286, 315, 315, 316, 318, 318, 332, 351, 368, 406, 406, 578, 578, 618, 681, 685, 685, 688, 707], "M": [-50, -50, -49, -49, 24, 24, 74, 74, 82, 82, 83, 83, 95, 95, 98, 98, 121, 121, 133, 133, 152, 152, 160, 160, 166, 166, 184, 184, 193, 193, 252, 252, 285, 285, 300, 300, 305, 305, 307, 307, 334, 334, 346, 346, 444, 444, 576, 576, 639, 639, 656, 656, 716, 716], "X": [-41, -41, 35, 35, 48, 48, 64, 64, 73, 73, 95, 95, 112, 112, 115, 115, 120, 120, 131, 131, 143, 143, 153, 153, 174, 174, 183, 183, 212, 212, 220, 220, 263, 263, 294, 294, 311, 311, 311, 311, 346, 346, 371, 371, 402, 402, 576, 576, 656, 656, 662, 662, 711, 711], "R": [-34, -34, 36, 36, 39, 39, 55, 55, 87, 87, 93, 93, 111, 111, 113, 113, 134, 134, 137, 137, 154, 154, 164, 164, 182, 182, 195, 195, 213, 213, 228, 228, 262, 262, 283, 283, 314, 314, 318, 318, 340, 340, 361, 361, 384, 384, 579, 579, 639, 639, 690, 690, 692, 692], "A": [25, 25, 30, 30, 41, 41, 50, 50, 88, 88, 114, 114, 115, 115, 130, 130, 138, 138, 157, 157, 162, 162, 175, 175, 180, 180, 186, 186, 188, 188, 198, 198, 282, 282, 295, 295, 310, 310, 312, 312, 332, 332, 344, 344, 386, 386, 579, 579, 649, 649, 685, 685, 689, 689]}, "dispersion_cm-1": {"(ζ, 0, 0)": {"ζ = 0": [-58, -39, 0, 0, 0, 43, 61, 62, 65, 74, 74, 97, 103, 106, 113, 113, 129, 133, 147, 154, 157, 159, 159, 166, 176, 179, 179, 194, 194, 205, 232, 237, 237, 262, 262, 295, 310, 311, 325, 333, 334, 336, 341, 392, 400, 411, 573, 579, 638, 656, 656, 690, 703, 714], "ζ = 1/4*": [-52, -39, 17, 31, 50, 52, 56, 59, 64, 72, 85, 98, 104, 104, 113, 113, 126, 138, 140, 142, 142, 144, 163, 163, 169, 174, 186, 196, 198, 199, 227, 232, 261, 262, 263, 298, 310, 312, 318, 326, 340, 341, 350, 387, 400, 408, 574, 578, 645, 656, 656, 680, 707, 713], "ζ = 1/2": [-41, -41, 35, 35, 48, 48, 64, 64, 73, 73, 95, 95, 112, 112, 115, 115, 120, 120, 131, 131, 143, 143, 153, 153, 174, 174, 183, 183, 212, 212, 220, 220, 263, 263, 294, 294, 311, 311, 311, 311, 346, 346, 371, 371, 402, 402, 576, 576, 656, 656, 662, 662, 711, 711]}, "(ζ, ζ, 0)": {"ζ = 0": [-58, -39, 0, 0, 0, 43, 61, 62, 65, 74, 74, 97, 103, 106, 113, 113, 129, 133, 147, 154, 157, 159, 159, 166, 176, 179, 179, 194, 194, 205, 232, 237, 237, 262, 262, 295, 310, 311, 325, 333, 334, 336, 341, 392, 400, 411, 573, 579, 638, 656, 656, 690, 703, 714], "ζ = 1/4*": [-50, -40, -16, 19, 39, 49, 50, 64, 73, 83, 86, 93, 100, 107, 109, 121, 123, 124, 133, 138, 141, 148, 151, 160, 163, 176, 181, 192, 194, 210, 225, 244, 263, 275, 280, 299, 309, 311, 318, 321, 325, 340, 350, 376, 415, 424, 574, 577, 639, 656, 656, 668, 711, 716], "ζ = 1/2": [-50, -50, -49, -49, 24, 24, 74, 74, 82, 82, 83, 83, 95, 95, 98, 98, 121, 121, 133, 133, 152, 152, 160, 160, 166, 166, 184, 184, 193, 193, 252, 252, 285, 285, 300, 300, 305, 305, 307, 307, 334, 334, 346, 346, 444, 444, 576, 576, 639, 639, 656, 656, 716, 716]}, "(0, 0, ζ)": {"ζ = 0": [-58, 0, 0, 0, 43, 43, 62, 62, 65, 74, 84, 97, 97, 106, 113, 113, 129, 129, 133, 154, 157, 159, 159, 175, 176, 179, 179, 194, 194, 205, 205, 232, 237, 254, 262, 295, 311, 311, 325, 334, 336, 336, 341, 356, 400, 400, 573, 638, 638, 656, 656, 694, 703, 714], "ζ = 1/4*": [-93, 19, 19, 40, 40, 43, 58, 58, 69, 74, 94, 94, 95, 111, 114, 114, 131, 131, 134, 143, 143, 157, 163, 171, 174, 179, 179, 183, 183, 235, 239, 242, 244, 244, 274, 291, 313, 313, 320, 328, 328, 333, 346, 363, 403, 403, 592, 601, 601, 678, 678, 691, 701, 706], "ζ = 1/2": [-113, -17, -17, 25, 45, 45, 59, 59, 74, 86, 86, 88, 108, 108, 116, 124, 126, 126, 135, 144, 144, 151, 152, 172, 174, 174, 180, 199, 199, 230, 234, 243, 263, 263, 286, 286, 315, 315, 316, 318, 318, 332, 351, 368, 406, 406, 578, 578, 618, 681, 685, 685, 688, 707]}}, "density_of_states": {"bin_width_cm-1": 40, "percent_of_modes": [5, 9, 12, 13, 11, 7, 3, 10, 7, 4, 2, 0, 0, 0, 3, 3, 3, 6], "percent_imaginary": 3.3}, "mean_frequency_cm-1": null, "zero_point_energy_meV_per_atom": null, "vibrational_entropy_J_per_K_mol_atoms": null, "isochoric_heat_capacity_J_per_K_mol_atoms": null}, "structure": {"cell": {"a": 6.852, "c": 5.877}, "sites": [["Sr", "2a", 0, 0, 0], ["La", "4h", 0.1739, 0.6739, 0.5], ["Pt", "2d", 0, 0.5, 0], ["O", "2b", 0, 0, 0.5], ["O", "8k", 0.3545, 0.8545, 0.242]], "relaxed_in": "r²SCAN", "starting_structure": "a calculated one from the Alexandria database"}, "ground_state": {"method": "r²SCAN", "program": "our DFT code", "energy_above_hull_meV_per_atom": 41, "magnetic_order": "none"}, "notes_on_the_results": {"notes": ["There are imaginary modes at 5 of the 6 wavevectors that were calculated. The lowest calculated mode is 113i cm⁻¹ at Z. It has 100% of its kinetic energy on O. O moves furthest. So the crystal would distort at 0 K, unless zero-point motion prevents it. Heat can make such a structure stable, which harmonic phonons can't show.", "The optical frequencies at Γ are without the shift of the longitudinal modes, which takes none above the highest.", "The sums over the modes don't count as values, since they need every mode to be real. With every imaginary mode, which is 3.3% of all, taken as a real one of the same size, the sums over the zone give a mean frequency of 253 cm⁻¹, a zero-point energy of 47.1 meV per atom, and at 298 K an entropy of 30.4 and a heat capacity of 21.3 J/(K·mol of atoms). The lowest gap in the spectrum runs from 444 to 573 cm⁻¹."]}, "run_times": {"this_property": ["Our DFT code, r²SCAN single point (18 atoms, 64 k-points): 18 s on 4 vCPUs (AMD EPYC).", "Our DFT code, r²SCAN single point, 42 runs: from 12 s (18 atoms, 64 k-points) to 41 s (36 atoms, 32 k-points) on 16 vCPUs (AMD EPYC), summing to 17 min.", "Our DFT code, r²SCAN DFPT permittivity and Born charges with their ground state (18 atoms, 36 k-points, further k-points of its own for the field's response): 15 s on 16 vCPUs (AMD EPYC).", "phonopy, phonon spectrum and thermal properties from given force constants (18 atoms): 3 s on 4 vCPUs (AMD EPYC).", "phonopy, phonon density of states from given force constants (18 atoms): 2 s on 4 vCPUs (AMD EPYC).", "phonopy, phonon dispersion from given force constants (18 atoms): 2 s on 4 vCPUs (AMD EPYC).", "Together these used 4.5 vCPU-hours."]}}